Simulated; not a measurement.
{"formula": "Na2Be2F7", "space_group": "C2/m", "property": "magnetic ground state among collinear orders", "method": {"name": "r²SCAN", "program": "dft", "known_error": "On insulators without a U in our tests, it told rightly whether a magnet has a net moment or is an antiferromagnet in 124 of 135, missed measured ordered moments by 0.4 μB on average, and gave an order to 9 of 22 that really have none. Its competing phases and elements may have used any of our builds. Put on one zero, their energies agreed within 0.13 meV per atom in nine of ten, but about one magnetic run in fifty ended in another state."}, "notes": ["The moments are spins alone, and a site's is that within a sphere whose radius is about 0.4 of its atom's shortest bond.", "A label such as F2 counts that element's sites, in the structure's order.", "Where the moments lie on non-metals, the gap in r²SCAN can be far narrower than a hybrid functional's."], "caution": "Some of these results are doubtful; see the notes after them.", "values": {"magnetic_order": "ferromagnetic", "kind_of_order_is_decided_in_this_method": false, "net_moment_μB_per_formula_unit": 1.0, "magnetisation_T": 0.082, "site_moments_μB": {"F2": 0.44}, "list_of_orders": [{"order": "spins opposed in none of the F2–F2 pairs at 3.43 Å, all at 5.08 Å and half at 5.24 Å", "energy_meV_per_magnetic_atom": -0.1}, {"order": "spins opposed in all of the F2–F2 pairs at 3.43 Å, all at 5.08 Å and half at 5.24 Å", "energy_meV_per_magnetic_atom": -0.1}, {"order": "parallel spins", "energy_meV_per_magnetic_atom": 0}, {"order": "spins opposed in none of the F2–F2 pairs at 3.43 Å, none at 5.08 Å and all at 5.24 Å", "energy_meV_per_magnetic_atom": 0.0}]}, "structure": {"cell": {"a": 6.542, "b": 9.635, "c": 4.531, "beta": 98.3}, "sites": [["Na", "4g", 0, 0.2995, 0], ["Be", "4i", 0.1972, 0, 0.3448], ["F", "2c", 0, 0, 0.5], ["F", "4i", 0.3911, 0, 0.6319], ["F", "8j", 0.2186, 0.1328, 0.1797]], "relaxed_in": "r²SCAN", "starting_structure": "a calculated one from the Alexandria database"}, "ground_state": {"method": "r²SCAN", "program": "dft", "energy_above_hull_meV_per_atom": 63}, "notes_on_the_results": {"notes": ["By their coarse meshes of k-points, the list's energies can be several meV off.", "The lowest orders that were compared lie within 1 meV per magnetic atom of each other, so in this method the crystal would order only below about 10 K, if at all, unless other pairs of spins couple more strongly.", "The crystal's relaxation moved far from the starting structure.", "The magnetic order is undecided, since the lowest states are too close to rank with confidence. One of them has opposed spins and no net moment, and the values are for another.", "No state is clearly lower than this one, of those found from 18 collinear starts. The list's distances and energies, per magnetic atom, are from rougher runs with fewer k-points, on the structure relaxed from parallel spins. With the full k-points, and relaxed only where that promised a gain, the best other state lies 0.1 meV per magnetic atom lower. That is so slight that parallel spins are shown by convention. The gap depends on the order: in r²SCAN and on the same k-points, another state, with opposed spins and no net moment, has a gap that is 0.11 eV wider. The list leaves out further states, from 0.0 up. The atoms that count as magnetic here are 2/7 of the F."]}}